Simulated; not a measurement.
{"formula": "YSnOS2", "space_group": "P4/nmm", "property": "one free layer's structure and bands, and the energy to peel it off the crystal", "method": {"name": "r²SCAN+rVV10", "program": "dft", "known_error": "In our tests its exfoliation energies lay within the wide scatter of measurements for three crystals and 35% under the one measurement for a fourth, and of gapless layers only graphene has been compared, whose work function it put 0.3 eV too low."}, "notes": ["The layer's values leave out spin–orbit coupling.", "The layer was relaxed with about 14 Å of vacuum between its images, keeping its symmetry, and wasn't tested for distortions or unstable vibrations. Its cell is converged to about 0.3% by its stress, with any steps made between relaxations in fixed cells.", "The space group and the ground state are the bulk crystal's, as are the sizes of the errors in the later notes, though their warnings about the method hold for the layer too."], "caution": "Some of these results are doubtful; see the notes after them.", "values": {"exfoliation_energy_meV_per_Å2": 28.3, "exfoliation_energy_meV_per_atom": 40, "layer_band_gap_eV": 0.0, "layer_states_at_fermi_level_per_eV_per_atom": 0.12, "layer_work_function_eV": 5.2, "layer_magnetic_order": "none", "layer_thickness_between_outermost_nuclei_Å": 11.27, "layer_strain_when_freed_percent": -0.4, "layer_spacing_in_the_crystal_Å": 14.01, "shortest_contact_between_layers_Å": 3.41}, "structure": {"free_layer": {"layer_group_in_its_standard_setting": "p4/nmm", "cell": {"a": 3.759, "b": 3.759, "gamma": 90.0}, "columns": ["element", "x", "y", "height_Å"], "atoms": [["Y", 0.5, 0.5, -1.165], ["Y", 0.0, 0.0, 1.165], ["Sn", 0.0, 0.0, -5.041], ["Sn", 0.5, 0.5, 5.041], ["O", 0.0, 0.5, 0.0], ["O", 0.5, 0.0, 0.0], ["S", 0.5, 0.5, -5.633], ["S", 0.0, 0.0, -2.637], ["S", 0.5, 0.5, 2.637], ["S", 0.0, 0.0, 5.633]], "relaxed_in": "r²SCAN+rVV10"}, "bulk_crystal": {"origin_choice": 2, "cell": {"a": 3.775, "c": 14.015}, "sites": [["Y", "2c", 0.25, 0.25, 0.0827], ["Sn", "2c", 0.25, 0.25, 0.6406], ["O", "2a", 0.75, 0.25, 0], ["S", "2c", 0.25, 0.25, 0.3972], ["S", "2c", 0.25, 0.25, 0.8126]], "relaxed_in": "r²SCAN+rVV10", "starting_structure": "a calculated one from the Alexandria database"}}, "ground_state": {"method": "r²SCAN+rVV10", "program": "dft", "energy_above_hull_meV_per_atom": 73, "magnetic_order": "none"}, "notes_on_the_results": {"notes": ["The shortest contact between the crystal's layers is Sn–S, which may be partly a chemical bond, unlike those in the van der Waals crystals of our tests."]}, "run_times": {"this_property": ["r²SCAN+rVV10 single point, 8 runs (10 atoms): from 9 s to 21 s (both of those: 1,125 k-points) on 16 vCPUs (AMD EPYC), summing to 2.0 min.", "r²SCAN+rVV10 single point, 2 runs (10 atoms, 225 k-points, cell with vacuum): 13 to 21 s each on 4 vCPUs (AMD EPYC).", "r²SCAN+rVV10 relaxation in a fixed cell, 3 runs (10 atoms, 225 k-points, cell with vacuum): from 11 s (6 steps) to 15 s (4 steps) on 16 vCPUs, summing to 41 s.", "r²SCAN+rVV10 single point with band energies (10 atoms, 225 k-points, bands at 96 k-points, cell with vacuum): 21 s on 16 vCPUs (Intel Xeon).", "Together these used 50 vCPU-minutes."]}}